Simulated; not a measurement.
{"formula": "NaSn2Cl5", "space_group": "Pnnm", "property": "electric field gradients and quadrupole couplings", "method": {"name": "r²SCAN+rVV10", "program": "dft", "known_error": "In our tests on 74 crystals, 83 quadrupole couplings of various elements lay typically 10% from the measured ones, and within 25% four times in five, though small ones can be far off."}, "notes": ["The gradients are for atoms at rest. Vzz is the tensor's principal value of largest size. A coupling is the size of eQVzz/h, for the isotope's tabulated quadrupole moment Q (Stone, IAEA, INDC(NDS)-0833, 2021). A site's number counts its element's sites in the structure's order.", "Spin–orbit coupling is left out, which can move the gradients at and beside Sn. In our tests it moved some heavy elements' by next to nothing, and Bi's in Bi₂Se₃ by over half.", "The remaining notes are on the crystal's structure and ground state.", "The gap of a halide in r²SCAN+rVV10 is typically 25 to 35% too narrow, by our tests."], "caution": "The crystal's structure or ground state is in some doubt; see the notes after the results.", "values": {"sites": {"Na": {"Vzz_1e21_V_per_m2": -0.25, "asymmetry": 0.42, "isotope": "23Na", "quadrupole_coupling_size_MHz": 0.638, "highest_NQR_line_MHz": 0.328}, "Sn1": {"Vzz_1e21_V_per_m2": -12.8, "asymmetry": 0.02}, "Sn2": {"Vzz_1e21_V_per_m2": -12.2, "asymmetry": 0.07}, "Cl1": {"Vzz_1e21_V_per_m2": -11.4, "asymmetry": 0.3, "Vzz_axis": "at 89° to its shortest bond (to Sn)", "isotope": "35Cl", "quadrupole_coupling_size_MHz": 22.5, "highest_NQR_line_MHz": 11.4}, "Cl2": {"Vzz_1e21_V_per_m2": 10.0, "asymmetry": 0.25, "Vzz_axis": "towards a neighbouring Sn", "isotope": "35Cl", "quadrupole_coupling_size_MHz": 19.8, "highest_NQR_line_MHz": 9.99}, "Cl3": {"Vzz_1e21_V_per_m2": 10.0, "asymmetry": 0.07, "Vzz_axis": "towards a neighbouring Sn", "isotope": "35Cl", "quadrupole_coupling_size_MHz": 19.8, "highest_NQR_line_MHz": 9.9}, "Cl4": {"Vzz_1e21_V_per_m2": 8.45, "asymmetry": 0.76, "Vzz_axis": "towards a neighbouring Sn", "isotope": "35Cl", "quadrupole_coupling_size_MHz": 16.7, "highest_NQR_line_MHz": 9.1}}}, "structure": {"cell": {"a": 8.155, "b": 11.834, "c": 8.649}, "sites": [["Na", "4e", 0, 0, 0.2484], ["Sn", "4g", 0.0387, 0.3262, 0], ["Sn", "4g", 0.4598, 0.8289, 0], ["Cl", "4f", 0, 0.5, 0.2955], ["Cl", "4g", 0.1625, 0.8996, 0], ["Cl", "4g", 0.3099, 0.439, 0], ["Cl", "8h", 0.1726, 0.2067, 0.2187]], "relaxed_in": "r²SCAN+rVV10", "starting_structure": "a calculated one from the Materials Project"}, "ground_state": {"method": "r²SCAN+rVV10", "program": "dft", "energy_above_hull_meV_per_atom": 0, "magnetic_order": "none"}, "notes_on_the_results": {"notes": ["By Löwdin's projections, Cl1's p orbital along the axis of Vzz holds 1.95 electrons, and the two across it 1.74 each on average; Cl2's p orbital along the axis of Vzz holds 1.70 electrons, and the two across it 1.91 each on average; Cl3's p orbital along the axis of Vzz holds 1.71 electrons, and the two across it 1.93 each on average. These counts move charge from anions to cations, so they compare only between sites with like neighbours, and to about 0.03 electron. In our tests such counts followed large changes of a gradient, but not always those of about 10%.", "The remaining notes are on the crystal's structure and ground state.", "Learned potentials relaxed some other structures of this formula and put them higher, and DFT didn't calculate them, so one may still be lower."]}, "run_times": {"this_property": ["r²SCAN+rVV10 single point with electric field gradients (32 atoms, 72 k-points): 23 s on 16 vCPUs (AMD EPYC).", "r²SCAN+rVV10 single point (32 atoms, 72 k-points): 30 s on 16 vCPUs (AMD EPYC).", "Together these used 14 vCPU-minutes."]}}